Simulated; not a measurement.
{"formula": "CsCu3O2", "space_group": "P-3m1", "property": "infrared spectrum", "method": {"name": "r²SCAN, from the harmonic vibrations at Γ and the Born charges", "program": "dft", "known_error": "In our tests of r²SCAN on 200 measured infrared and Raman lines of 41 crystals, half of the frequencies were within 1.6% and nine in ten within 7%, soft ones worst, but no intensity was compared with a measurement."}, "notes": ["Only a few kinds of bond are examined in naming a mode's motion, so it may also stretch others.", "The lines are at their harmonic, transverse frequencies. Stability away from Γ wasn't calculated. Intensities are areas, averaged over directions and for a mole of the formula as it's written. A relative one has the largest as 100, and is null where symmetry forbids the line. Brackets give the direction of the field that is absorbed. Only the main shares of the kinetic energy are given.", "The remaining notes are on the crystal's structure and ground state.", "r²SCAN puts Cu's and Ag's filled d levels too high, so such a compound's gap is typically 0.8 to 1.5 eV too narrow, and can close."], "values": {"infrared_active_lines": 7, "strongest_line_cm-1": 569, "its_intensity_km_per_mol": 536, "total_intensity_km_per_mol": 721, "highest_polar_longitudinal_frequency_cm-1": 640, "lines": [{"frequency_cm-1": 43, "symmetry": "Eu (⊥ c)", "relative_intensity": 7, "raman_active": false, "kinetic_energy": "Cs 63%, Cu 32%"}, {"frequency_cm-1": 78, "symmetry": "A2u (∥ c)", "relative_intensity": 5, "raman_active": false, "kinetic_energy": "Cs 63%, Cu 32%"}, {"frequency_cm-1": 113, "symmetry": "A1u", "relative_intensity": null, "raman_active": false, "kinetic_energy": "Cu 100%"}, {"frequency_cm-1": 132, "symmetry": "Eu (⊥ c)", "relative_intensity": 0, "raman_active": false, "kinetic_energy": "Cu 97%"}, {"frequency_cm-1": 192, "symmetry": "Eu (⊥ c)", "relative_intensity": 0, "raman_active": false, "kinetic_energy": "Cu 89%"}, {"frequency_cm-1": 242, "symmetry": "A2u (∥ c)", "relative_intensity": 0, "raman_active": false, "kinetic_energy": "Cu 83%, O 17%"}, {"frequency_cm-1": 459, "symmetry": "Eg", "relative_intensity": null, "raman_active": true, "kinetic_energy": "O 100%", "motion": "stretches Cu–O"}, {"frequency_cm-1": 512, "symmetry": "A1g", "relative_intensity": null, "raman_active": true, "kinetic_energy": "O 100%", "motion": "stretches Cu–O"}, {"frequency_cm-1": 569, "symmetry": "Eu (⊥ c)", "relative_intensity": 100, "raman_active": false, "kinetic_energy": "O 71%, Cu 29%", "motion": "stretches Cu–O"}, {"frequency_cm-1": 628, "symmetry": "A2u (∥ c)", "relative_intensity": 21, "raman_active": false, "kinetic_energy": "O 68%, Cu 32%", "motion": "stretches Cu–O"}]}, "structure": {"cell": {"a": 5.106, "c": 5.59}, "sites": [["Cs", "1a", 0, 0, 0], ["Cu", "3f", 0.5, 0, 0.5], ["O", "2d", "1/3", "2/3", 0.3047]], "relaxed_in": "r²SCAN", "starting_structure": "a measured one from the Crystallography Open Database"}, "ground_state": {"method": "r²SCAN", "program": "dft", "energy_above_hull_meV_per_atom": 0, "magnetic_order": "none"}, "notes_on_the_results": {"notes": ["By symmetry, the optical modes are A1g + Eg, seen in Raman spectra alone; 3A2u + 4Eu, seen in infrared spectra alone; and A1u, seen in neither.", "The Born charges, as means over directions and each element's atoms, are 1.33 for Cs, 0.39 for Cu and −1.25 for O. A line's dipole needn't follow from the mean Born charges, since their principal values run from −0.14 to 1.43 for Cu."]}, "run_times": {"this_property": ["r²SCAN DFPT Γ-point phonons, permittivity and Born charges with their ground state (6 atoms, 135 k-points, further k-points of its own for the field's response): 24 s on 16 vCPUs (AMD EPYC).", "r²SCAN DFPT Γ-point phonons with their ground state (6 atoms, 486 k-points): 27 s on 16 vCPUs (AMD EPYC).", "Together these used 14 vCPU-minutes."]}}